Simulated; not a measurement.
{"formula": "Na4CrSbO6", "space_group": "C2", "property": "relaxed structure and formation energy", "method": {"name": "r²SCAN+U (U = 1 eV on Cr)", "program": "dft", "known_error": "On oxides and halides with a U in our tests, it missed measured formation enthalpies by 0.03 eV per atom and volumes by 1% on average. Its competing phases and elements may have used any of our builds. Put on one zero, their energies agreed within 0.13 meV per atom in nine of ten, but about one magnetic run in fifty ended in another state."}, "notes": ["A learned potential took the relaxation's first steps, and DFT finished it. No distortion of lower symmetry was looked for, except any that an order of spins or orbitals brings, so the crystal may be unstable against one.", "The values with spin–orbit coupling rest on a further run, with no atom moved and the spins started along c. All the others leave it out.", "The hull is built from a list of measured and predicted phases of these elements, in the same method. Most of those were relaxed by a learned potential and then loosely by DFT, which in a few left the potential's cell as it was.", "The energies of the metals with a U, and of O₂, F₂ and Cl₂, each have a shift that is fitted to measured formation enthalpies.", "A label such as Na1 counts that element's sites, in the structure's order.", "The formation energy is relative to bcc Na, Cr's fitted energy, rhombohedral Sb and O₂'s fitted energy.", "Our list of phases has no other structure of this formula, so none was compared.", "Its gap is called direct or indirect in the zone of the magnetic cell, which is twice as large as the crystal's primitive cell and folds its bands.", "In our tests on oxides, the gap in r²SCAN with a U missed measured ones by 0.5 eV on average, and was about as often too wide as too narrow.", "r²SCAN+U can choose the wrong magnetic order, or give one to a crystal that really has none."], "values": {"formation_energy_eV_per_atom": -2.03, "energy_above_hull_meV_per_atom": 0, "band_gap_eV": 2.97, "gap_is_direct": false, "least_direct_gap_eV": 3.01, "density_g_per_cm3": 4.46, "volume_Å3_per_atom": 11.23, "magnetic_order": "antiferromagnetic", "kind_of_order_is_decided_in_this_method": true, "net_moment_μB_per_formula_unit": 0.0, "formation_energy_with_spin_orbit_eV_per_atom": -2.027, "band_gap_with_spin_orbit_eV": 2.97, "dimensions_of_bonding": 3, "is_polar": true, "nearest_neighbours_Å": {"Sb–O": 2.02, "Cr–O": 2.04, "Na–O": 2.25}, "neighbours": {"Na1, Na2 and Na3": "6 O at 2.25 to 2.50 Å [NaO₆ octahedron, uneven bonds, angles 75 to 105°]", "Na4": "6 O at 2.29 Å [NaO₆ octahedron, angles 81 to 98°]", "Cr": "6 O (4 at 2.04 and 2 at 2.05 Å) [CrO₆ octahedron, angles 79 to 95°]", "Sb": "6 O at 2.02 Å [SbO₆ octahedron, angles 81 to 95°]", "O1, O2 and O3": "1 Sb at 2.02 Å, 1 Cr at 2.04 to 2.05 Å and 4 Na at 2.25 to 2.50 Å"}, "shortest_distances_of_other_pairs_Å": {"Na–Na": 2.94, "Na–Cr": 3.1, "Cr–Sb": 3.1, "Na–Sb": 3.1}, "lowest_mixture_of_other_formulas": [{"formula": "Na3SbO4", "space_group": "P2/c", "share_of_atoms": 0.667, "formation_energy_eV_per_atom": -1.903, "structure_is_from": "the Materials Project"}, {"formula": "NaCrO2", "space_group": "R-3m", "share_of_atoms": 0.333, "formation_energy_eV_per_atom": -2.273, "structure_is_from": "the Materials Project"}], "energy_above_that_mixture_meV_per_atom": -4}, "structure": {"cell": {"a": 5.383, "b": 9.318, "c": 5.676, "beta": 108.78}, "sites": [["Na", "2a", 0, 0, 0], ["Na", "2a", 0, 0.3152, 0], ["Na", "2a", 0, 0.6655, 0], ["Na", "2b", 0, 0.1587, 0.5], ["Cr", "2b", 0, 0.8264, 0.5], ["Sb", "2b", 0, 0.4918, 0.5], ["O", "4c", 0.1991, 0.6571, 0.707], ["O", "4c", 0.2412, 0.474, 0.2938], ["O", "4c", 0.2467, 0.8455, 0.2934]], "relaxed_in": "r²SCAN+U (U = 1 eV on Cr)", "before_relaxation": {"source": "a calculated one from the Open Quantum Materials Database", "space_group": "C2", "cell": {"a": 5.39, "b": 9.324, "c": 5.606, "beta": 108.83}, "sites": [["Na", "2a", 0, 0, 0], ["Na", "2a", 0, 0.3118, 0], ["Na", "2a", 0, 0.6643, 0], ["Na", "2b", 0, 0.1574, 0.5], ["Cr", "2b", 0, 0.8253, 0.5], ["Sb", "2b", 0, 0.4905, 0.5], ["O", "4c", 0.2026, 0.6558, 0.7101], ["O", "4c", 0.2409, 0.4741, 0.2886], ["O", "4c", 0.2474, 0.8431, 0.2888]]}}, "notes_on_the_results": {"notes": ["Through their 6 O, Na1 to Na3 each share edges with 8 Na, 2 Cr and 2 Sb, and corners with 2 Na (Na–O–Na 165°), 2 Cr and 2 Sb. Through its 6 O, Na4 shares edges with 6 Na, 3 Cr and 3 Sb, and corners with 6 Na (Na–O–Na 165°). Through its 6 O, Cr shares edges with 9 Na and 3 Sb, and corners with 6 Na. Through its 6 O, Sb shares edges with 9 Na and 3 Cr, and corners with 6 Na.", "The relaxed crystal is itself among the listed phases, one from OQMD.", "Occupations of the d shells' natural orbitals, out of 1 for each spin, with U = 1 eV on Cr: Cr, majority 0.99 × 2, 0.98, 0.31, 0.30 and minority 0.23 × 2, 0.09 × 2, 0.08."]}, "run_times": {"relaxation_and_ground_state": ["The learned potential PET-OMat, first guess at the structure, which DFT may not use (12 atoms): 8 s on 4 vCPUs (Intel Xeon).", "r²SCAN+U single point, 10 runs: from 8 s (12 atoms, 48 k-points, spin-polarised, light settings) to 49 s (12 atoms, 288 k-points, spin-polarised) on 4 vCPUs, summing to 3.0 min.", "r²SCAN+U single point, 4 runs (spin-polarised): from 7 s (24 atoms, 32 k-points, light settings) to 76 s (24 atoms, 144 k-points) on 16 vCPUs, summing to 1.7 min.", "r²SCAN+U relaxation (12 atoms, 84 k-points, spin-polarised, 5 steps): 14 s on 16 vCPUs (Intel Xeon).", "r²SCAN+U single point with band energies (24 atoms, 144 k-points, bands at 145 k-points, spin-polarised): 70 s on 16 vCPUs (Intel Xeon).", "r²SCAN+U single point with band energies (24 atoms, 144 k-points, bands at 14 k-points, spin-polarised): 4 s on one H100 GPU.", "r²SCAN+U single point with band energies (24 atoms, 32 k-points, bands at 13 k-points, spin-polarised): 31 s on 4 vCPUs (Intel Xeon 6975P-C).", "r²SCAN+U+SOC single point with band energies (24 atoms, 32 k-points, bands at 13 k-points): 17 s on one H100 GPU.", "Together these used 65 vCPU-minutes and 21 s of an H100."]}}